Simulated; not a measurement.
{"material": "amorphous Zn₅₉In₂₃Si₁₈ oxide", "family": "amorphous oxide semiconductors", "design": {"base": "Zn", "second": "Si", "second_percent": 18, "third": "In", "third_percent": 23, "fourth": null, "fourth_percent": 0}, "nominal_atomic_percent": {"In": 10.02, "O": 56.43, "Si": 7.84, "Zn": 25.71}, "method": "One cell of this glass, which learned potentials quenched from the melt and DFT then relaxed. One cell's values scatter about the glass's. Springs kept the hot anions from pairing. So fast a quench leaves more disorder than a real glass has, and the composition may really crystallise or unmix. VASP then calculated the cells in r²SCAN+rVV10 at one k-point, without spin. A cell counts as relaxed if no force is over 0.15 eV/Å. A learned potential proposes how the ions follow a strain or a field, and directions in which it slides are pinned. That can leave one cell's modulus a fifth too high. The moduli are Voigt's averages, an upper bound. Neighbours are counted within 1.32 times the cation's usual distance to its three nearest anions, and their means are over the cations. The mean bond length averages each kind of bond's median. The formation energy is from the elements' crystals and molecules, whose runs had their own cutoff and k-meshes, with no correction. The electrons' responses are plain r²SCAN's. ε∞ is from our DFT code, by perturbation theory on a 3×3×3 mesh, with the cells as VASP had relaxed them. The ions' part of κ is VASP's, with Born charges from a finite field at one k-point. The spectrum is VASP's, of independent electrons on a 3×3×3 mesh, with the empty bands raised by HSE06's shift. Tauc's line is fitted where α is 30,000 to 200,000 per cm, and no gap is given where it ends well below the cells' lowest transitions. The index is at 633 nm, from our DFT code's ε∞, with that spectrum's dispersion.", "check_against_measurements": {"summary": "Against measurements on dense films and bulk glasses of oxides and oxynitrides, this method's mean error, and its root-mean-square error in a change, were: density 1% low and 5% (45 cases); Young's modulus 18% low and 21% (29 cases); index 1% high and 3% (34 cases); dielectric constant κ 3% low and 37% (76 cases); Tauc gap 13% low and 23% (31 cases, and 1 with no value). Over amorphous materials of all sorts, they were 1% high and 2% for 50 bond lengths, and 1% high and 13% for 53 coordination numbers. No formation energy or thermal conductivity was compared. Those cases had ε∞ from VASP's finite field at one k-point, so the index and κ with our DFT code's ε∞ haven't been compared with measurements.", "properties": {"density": {"bar": "met", "least_change_taken_as_resolved": "12%"}, "Young's modulus": {"bar": "missed, with an error in a change of 21% (23% among films), against a bar of 11% and 64% for predicting no change", "least_change_taken_as_resolved": "26%"}, "refractive index": {"bar": "missed, with an error in a change of 4.1% among films, against a bar of 3.5% and 19% for predicting no change", "least_change_taken_as_resolved": "7%"}, "dielectric constant κ": {"bar": "missed, with an error in a change of 37% (45% among films), against a bar of 15% and 90% for predicting no change", "least_change_taken_as_resolved": "57%"}, "mean bond length": {"bar": "missed, with an error in a change of 2.7% among films, against a bar of 2% and 22% for predicting no change", "least_change_taken_as_resolved": "4%"}, "mean coordination number": {"bar": "missed, with an error in a change of 13% (15% among films), against a bar of 10% and 69% for predicting no change", "least_change_taken_as_resolved": "17%"}}}, "atoms_in_the_cell": {"In": 10, "O": 57, "Si": 8, "Zn": 26}, "density_g_per_cm3": 5.312, "youngs_modulus_gpa": 86.491, "mean_coordination": 4.477, "mean_bond_length_angstrom": 1.974, "formation_energy_ev_per_atom": -1.932, "static_dielectric_constant": 12.454, "refractive_index": 1.967, "bulk_modulus_gpa": 82.775, "shear_modulus_gpa": 32.617, "electronic_dielectric_constant": 3.726, "hse06_gap_between_levels_at_gamma_ev": 2.933, "failures": [], "structure_from_the_learned_potential": {"cubic_cell_side_angstrom": 10.825, "positions_angstrom": {"In": [[7.373, 6.34, 4.743], [5.166, 5.829, 7.651], [0.391, 2.429, 2.796], [2.32, 0.383, 7.828], [10.399, 0.543, 5.742], [2.159, 5.375, 8.775], [7.513, 3.422, 6.436], [0.817, 1.018, 10.672], [9.982, 5.866, 7.878], [8.132, 8.125, 2.225]], "O": [[4.34, 9.467, 4.911], [4.36, 6.766, 2.563], [6.289, 7.286, 8.684], [2.924, 4.675, 10.613], [7.439, 8.722, 0.333], [0.834, 5.456, 1.32], [6.893, 9.733, 3.015], [8.172, 10.5, 9.309], [4.426, 1.955, 0.511], [6.184, 3.399, 2.542], [3.428, 9.193, 9.59], [9.532, 3.976, 7.03], [2.03, 9.16, 7.407], [3.843, 4.087, 8.11], [7.213, 2.86, 10.126], [5.692, 10.406, 10.158], [3.614, 9.849, 1.722], [2.887, 4.581, 5.301], [10.631, 2.357, 4.732], [2.14, 1.232, 3.004], [8.51, 5.202, 10.076], [0.458, 9.912, 9.979], [6.665, 10.752, 5.344], [0.41, 1.178, 7.56], [6.783, 4.504, 8.133], [1.084, 5.803, 6.882], [7.496, 1.555, 3.648], [1.28, 2.956, 0.926], [7.179, 6.182, 2.558], [3.441, 6.991, 8.058], [5.525, 5.721, 5.597], [0.469, 5.397, 4.313], [8.799, 6.702, 6.321], [10.672, 0.62, 1.714], [2.65, 1.245, 9.657], [5.858, 5.028, 10.628], [1.403, 7.361, 9.497], [3.356, 1.4, 6.389], [9.327, 7.68, 8.747], [1.21, 8.379, 2.133], [9.72, 7.387, 1.029], [9.16, 10.402, 4.245], [2.445, 7.052, 4.856], [5.759, 2.918, 5.305], [0.28, 4.548, 9.193], [9.969, 2.149, 10.073], [8.136, 1.622, 7.21], [9.287, 7.485, 3.811], [6.743, 8.221, 5.618], [9.331, 9.772, 6.836], [5.624, 9.823, 7.359], [8.167, 4.36, 4.623], [9.437, 3.423, 1.806], [4.84, 1.309, 3.431], [7.503, 0.613, 0.892], [1.262, 10.263, 4.84], [3.052, 4.174, 2.413]], "Si": [[2.524, 8.219, 8.682], [6.043, 2.342, 3.806], [5.707, 9.46, 5.786], [7.631, 10.798, 4.013], [7.084, 4.447, 9.768], [2.071, 4.419, 1.158], [7.209, 10.249, 10.632], [1.69, 5.693, 5.364]], "Zn": [[9.081, 1.636, 1.078], [3.086, 8.02, 2.079], [10.634, 2.873, 8.221], [8.366, 1.686, 9.107], [10.227, 4.374, 0.18], [10.06, 4.171, 5.132], [4.923, 10.149, 3.016], [2.428, 8.828, 5.477], [5.267, 8.847, 9.048], [2.793, 0.871, 4.716], [0.077, 6.732, 2.706], [3.902, 10.822, 0.052], [0.471, 8.266, 0.238], [7.486, 10.658, 7.32], [1.136, 10.234, 2.779], [5.495, 5.741, 1.491], [6.259, 2.212, 0.869], [3.559, 2.312, 2.207], [4.094, 5.861, 4.235], [3.914, 3.247, 6.28], [9.984, 9.551, 8.669], [9.37, 8.5, 5.389], [7.695, 7.738, 7.515], [7.983, 4.335, 2.644], [8.453, 7.156, 10.366], [3.811, 3.042, 9.852]]}}, "structure_relaxed_by_dft": {"cubic_cell_side_angstrom": 10.76, "positions_angstrom": {"In": [[7.274, 6.305, 4.72], [5.13, 5.83, 7.517], [0.429, 2.463, 2.859], [2.359, 0.29, 7.844], [10.314, 0.539, 5.759], [2.187, 5.364, 8.752], [7.465, 3.361, 6.391], [0.842, 1.05, 10.649], [9.901, 5.82, 7.87], [8.088, 8.049, 2.205]], "O": [[4.221, 9.488, 4.843], [4.357, 6.794, 2.506], [6.242, 7.264, 8.612], [2.984, 4.716, 10.594], [7.357, 8.664, 0.333], [0.887, 5.465, 1.355], [6.853, 9.638, 2.977], [8.12, 10.437, 9.252], [4.417, 1.994, 0.529], [6.165, 3.383, 2.532], [3.329, 9.346, 9.308], [9.466, 3.936, 7.05], [1.803, 9.032, 7.305], [3.835, 4.095, 8.068], [7.172, 2.819, 10.006], [5.634, 10.354, 10.088], [3.549, 9.8, 1.64], [2.824, 4.444, 5.289], [10.481, 2.33, 4.742], [2.156, 1.26, 3.092], [8.483, 5.165, 9.937], [0.471, 9.88, 9.958], [6.615, 10.669, 5.282], [0.453, 1.141, 7.559], [6.718, 4.483, 8.031], [1.078, 5.784, 6.858], [7.496, 1.535, 3.617], [1.401, 2.966, 1.024], [7.117, 6.147, 2.535], [3.436, 7.01, 7.992], [5.424, 5.618, 5.475], [0.46, 5.293, 4.278], [8.716, 6.65, 6.29], [10.631, 0.671, 1.748], [2.626, 1.334, 9.606], [5.844, 4.993, 10.538], [1.446, 7.32, 9.516], [3.4, 1.302, 6.415], [9.297, 7.647, 8.706], [1.155, 8.35, 2.161], [9.634, 7.292, 1.0], [9.123, 10.289, 4.216], [2.442, 6.93, 4.782], [5.721, 2.839, 5.285], [0.335, 4.523, 9.17], [9.936, 2.176, 10.056], [8.16, 1.564, 7.112], [9.237, 7.404, 3.792], [6.565, 8.137, 5.62], [9.24, 9.684, 6.807], [5.509, 9.838, 7.298], [8.089, 4.336, 4.608], [9.428, 3.448, 1.815], [4.85, 1.255, 3.384], [7.461, 0.612, 0.904], [1.209, 10.183, 4.823], [3.169, 4.248, 2.46]], "Si": [[2.443, 8.195, 8.576], [6.033, 2.306, 3.779], [5.593, 9.433, 5.729], [7.603, 10.706, 3.969], [7.049, 4.41, 9.655], [2.145, 4.457, 1.208], [7.153, 10.194, 10.57], [1.674, 5.596, 5.341]], "Zn": [[9.026, 1.655, 1.107], [3.012, 7.975, 2.071], [10.666, 2.859, 8.178], [8.396, 1.674, 9.02], [10.198, 4.381, 0.193], [9.963, 4.15, 5.153], [4.92, 10.051, 2.879], [2.29, 8.688, 5.403], [5.199, 8.813, 8.958], [2.948, 0.686, 4.712], [0.071, 6.68, 2.725], [3.865, 0.084, 0.036], [0.437, 8.221, 0.265], [7.387, 10.593, 7.291], [1.089, 10.205, 2.807], [5.449, 5.738, 1.431], [6.248, 2.232, 0.86], [3.539, 2.307, 2.229], [4.017, 5.637, 4.047], [3.877, 3.153, 6.281], [9.969, 9.505, 8.613], [9.372, 8.422, 5.359], [7.666, 7.762, 7.463], [7.956, 4.34, 2.629], [8.331, 7.115, 10.275], [3.815, 3.058, 9.792]]}}, "run_times": ["r²SCAN response to a field in our DFT code, 4 runs (101 atoms): 25 to 28 s each on one H100."]}